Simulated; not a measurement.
{"formula": "CdCoCl4", "space_group": "C2/m", "property": "effective masses", "method": {"name": "r²SCAN+U+rVV10 without spin–orbit coupling or phonons, as the bare bands' conductivity masses, averaged over each edge's carriers at 300 K", "program": "The DFT code and BoltzTraP2 26.3.1"}, "notes": ["The layers lie in the bc plane.", "A carrier's mass is the harmonic mean over directions.", "The distance to the next band is the least at one k-point, among the states within 0.1 eV of the edge.", "The moments are held in their order, which a real crystal may have lost at 300 K. Another order, even of nearly the same energy, can halve or double a heavy mass.", "Values are capped at 50 mₑ. A heavier mass is only rough, and the interpolation's noise can make it far too light.", "These masses can depend strongly on the U, and with the same U two codes differed by a quarter in one of our tests. Real carriers in such a crystal may hop as small polarons, which are left out.", "The remaining notes are on the crystal's structure and ground state.", "In our tests on five chlorides and bromides, the gap in r²SCAN with a U was up to 1.5 eV too narrow.", "r²SCAN+U+rVV10 can choose the wrong magnetic order, or give one to a crystal that really has none."], "caution": "Some of these results are doubtful; see the notes after them.", "structure": {"cell": {"a": 13.16, "b": 3.682, "c": 6.455, "beta": 118.89}, "sites": [["Cd", "2a", 0, 0, 0], ["Co", "2d", 0, 0.5, 0.5], ["Cl", "4i", 0.1176, 0, 0.7665], ["Cl", "4i", 0.3788, 0, 0.6934]], "relaxed_in": "r²SCAN+U+rVV10 (U = 2.3 eV on Co)", "starting_structure": "a calculated one from the Alexandria database"}, "values": {"electron_mass_mₑ": "over 50", "electron_masses_by_direction_mₑ": {"along b": 20, "at 7° from [10−1]": "over 50", "at 26° from the normal to the ab plane": "over 50"}, "electron_mass_within_layers_mₑ": 37, "electron_density_of_states_mass_mₑ": 22, "effective_density_of_conduction_states_at_300_K_per_cm3": 2.6e+21, "distance_to_the_next_conduction_band_of_its_spin_eV": 0.62, "hole_mass_mₑ": 2.4, "hole_masses_by_direction_mₑ": {"along b": 0.91, "at 10° from [10−1]": 12, "at 30° from the normal to the ab plane": 19}, "hole_mass_within_layers_mₑ": 1.7, "hole_density_of_states_mass_mₑ": 4.8, "effective_density_of_valence_states_at_300_K_per_cm3": 2.7e+20, "distance_to_the_next_valence_band_of_its_spin_eV": 0.0}, "ground_state": {"method": "r²SCAN+U+rVV10", "program": "dft", "energy_above_hull_meV_per_atom": 16, "magnetic_order": "antiferromagnetic"}, "notes_on_the_results": {"notes": ["Electrons: 19.9 mₑ along b, 200 at 7° from [10−1] and 490 at 26° from the normal to the ab plane, with a harmonic mean of 52. Within the layers the mass runs from 19.9 mₑ along b to 250 along c, with a harmonic mean of 36.9, or 28.5 with the heavier counted as 50. Their density-of-states mass, with all bands and valleys, is 22.2 mₑ. At the edge's own wavevector, the next band of its spin lies 0.68 eV higher. Among the states within 0.1 eV of the edge, that vertical distance falls to about 0.62 eV.", "The magnetic cell is twice as large as the crystal's primitive cell. That folds the bands, so the next band can be the same one, brought from another wavevector."], "on_the_method": {"known_error": "We have no test on magnets or on bands as narrow as its electrons', whose masses depend strongly on the functional and the U, and whose real carriers often hop as small polarons."}}, "run_times": {"this_property": ["r²SCAN+U+rVV10 single point with band energies, 6 runs (12 atoms, 180 k-points, spin-polarised): from 10 s (bands at 1 k-point) to 80 s (bands at 320 k-points) on 16 vCPUs, summing to 3.7 min.", "BoltzTraP2, band interpolation and Boltzmann transport (12 atoms, 16 bands, 577 irreducible k-points): 10 s on 4 vCPUs (AMD EPYC).", "Together these used 60 vCPU-minutes."]}}